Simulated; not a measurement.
{"formula": "ScZrNiZn", "space_group": "F-43m", "property": "magnetic ground state among collinear orders", "method": {"name": "r²SCAN", "program": "dft", "known_error": "On metals of V to Ni other than oxides and halides in our tests, it told rightly whether a magnet has a net moment or is an antiferromagnet in 82 of 96, made strong magnets' net moments 14% too large on average, and gave moments to 13 of 22 that have no magnetic order. Its competing phases and elements may have used any of our builds. Put on one zero, their energies agreed within 0.13 meV per atom in nine of ten, but about one magnetic run in fifty ended in another state."}, "notes": ["The moments are spins alone, and a site's is that within a sphere whose radius is about 0.4 of its atom's shortest bond.", "Plain r²SCAN's moments in the antiferromagnetic metals that we tested were about right where the measured ones are large, but 1 to 2 μB too high where those are about 2 μB or less. Plain r²SCAN also gives moments, small or large, to many metals that have no magnetic order."], "caution": "Some of these results are doubtful; see the notes after them.", "values": {"magnetic_order": "antiferromagnetic", "kind_of_order_is_decided_in_this_method": true, "net_moment_μB_per_formula_unit": 0.0, "site_moments_μB": {"Ni": [0.39, -0.39]}, "list_of_orders": [{"order": "the ground state's order (spins opposed in 2/3 of the Ni–Ni pairs at 4.60 Å)", "energy_meV_per_magnetic_atom": -5.7}, {"order": "no moments", "energy_meV_per_magnetic_atom": 0}]}, "structure": {"cell": {"a": 6.505}, "sites": [["Sc", "4a", 0, 0, 0], ["Zr", "4b", 0.5, 0.5, 0.5], ["Ni", "4c", 0.25, 0.25, 0.25], ["Zn", "4d", 0.75, 0.75, 0.75]], "relaxed_in": "r²SCAN", "starting_structure": "a calculated one from the Alexandria database"}, "ground_state": {"method": "r²SCAN", "program": "dft", "energy_above_hull_meV_per_atom": 108}, "notes_on_the_results": {"notes": ["By their coarse meshes of k-points, the list's energies can be several meV off.", "Spins are opposed in 2/3 of the Ni–Ni pairs at 4.60 Å and in none at 6.50 Å. The spins form alternating (100) layers, 3.3 Å apart. Only some starts reach its moments, and DFT often gives such a metal moments that the real one lacks, so this one's may not be real.", "This is the lowest state found from six collinear starts. The list's distances and energies, per Ni, are from rougher runs with fewer k-points, on the structure relaxed from parallel spins. With the full k-points, and relaxed only where that promised a gain, this state lies 5.5 meV per Ni below the state without moments. Relaxing this order promised next to no gain, so its structure is the one to which the parallel start relaxed."]}}